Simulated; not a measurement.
{"molecule": "IrCl2Br", "what": "The cross section and rate for the ionisation of bromodichloroiridium by electrons, with its polarisability, in the gas", "formula": "BrCl2Ir", "about": "Each species is calculated as one molecule in vacuum, in its lowest form found. Molecules are chosen to fill series, and some have never been made.", "series": ["The ions of MCl2Br, in the gas", "The ions of IrCl2X, in the gas", "The ions of IrClₙBr, in the gas", "The ions of IrCl₃₋ₙBrₙ, in the gas", "The ions of IrCl2Brₙ, in the gas"], "method": {"structure": "The lowest form found of the neutral, a triplet, from starts that the learned potential OrbMol-v2 proposed. It was relaxed in ωB97X-D3(BJ), in PySCF.", "cross_section": "The binary-encounter-Bethe (BEB) model of Kim and Rudd (Phys. Rev. A 50, 3954), a formula with no fitted constant, on the binding and kinetic energies of Hartree–Fock orbitals from PySCF 2.15.1. Those are in def2-TZVP. The level with the largest share (78%) of the orbital that ωB97X-D3(BJ)'s ion lacks is moved to ωB97M-V's vertical ionisation energy, as is any that lies above that, and the others keep Hartree–Fock's energies, which are often too deep. The rates depend strongly on those levels, so they're rougher than the peak. It's the total over all the ions that a collision gives, but leaves out excitation followed by autoionisation. Orbitals of like energies are listed together. Atoms beyond Ne have that basis uncontracted, and SBKJC core potentials, after Huo and Kim (Chem. Phys. Lett. 319, 576). Ionisation from those cores is left out.", "on_G₀W₀'s_levels": "The same sum, on ωB97X-D3(BJ)'s orbitals in that basis, with their binding energies from PySCF's G₀W₀ (density-fitted, by analytic continuation), and with no level moved. Each estimates a band of the photoelectron spectrum, without spin–orbit coupling, though beyond about 20 eV a real band often breaks up into satellites. Levels that DFT puts deeper than 40 eV only keep DFT's energies, and are marked so. A level's make-up is Löwdin's, in the free atoms' orbitals. Each spin has levels of its own, which only roughly stand for the ion's multiplets.", "dipole_and_polarisability": "ωB97M-V without its VV10 term, in PySCF, with all electrons in x2c-TZVPPall and diffuse functions. The polarisability is the electronic part alone, from the dipole in small static fields."}, "checks_against_measurements": ["On 1 measured peak cross section of a transition metal's compound, BEB on Hartree–Fock's levels is off by 0.30 Å² (2.0%), but that is too few to judge. BEB on G₀W₀'s levels is off by 9.7%.", "The rates, and the cross sections away from the peak, aren't checked.", "On 23 measured first photoelectron bands of transition metals' compounds (mostly closed shells), G₀W₀ is off by a mean of 0.25 eV (2.6%) and at most 0.7 eV, which passes the limit of 5% that was set beforehand. Their deeper levels aren't checked.", "On 16 measured polarisabilities (of hydrides, halides, three metallocenes and OsO4), ωB97M-V is off by a mean of 0.31 Å³ (3.6%), which passes the limit of 6% that was set beforehand, as do its trends. It had no case like this one, so this counts as unchecked."], "vertical_ionisation_energy_eV": {"ωB97M-V": 9.68, "PBE0-D3(BJ)": 9.43, "r²SCAN-D4": 9.2, "B2GP-PLYP-D3(BJ)": 9.37, "CCSD(T)": 9.53}, "Hartree–Fock_orbitals_[binding_eV,kinetic_eV,electrons]": [[11.0, 34.6, 1, "moved to the ionisation energy"], [11.4, 28.2, 1], [11.4, 30.4, 2], [11.9, 37.0, 2], [12.3, 27.7, 1], [12.9, 37.5, 1], [13.2, 21.9, 2], [13.4, 25.5, 1], [13.8, 23.8, 4], [14.5, 25.1, 1], [14.9, 42.8, 1], [15.0, 31.0, 1], [15.6, 44.1, 1], [15.7, 52.1, 1], [16.9, 32.4, 1], [17.4, 49.9, 1], [17.5, 33.3, 1], [18.4, 49.2, 1], [28.5, 14.6, 2], [29.8, 16.2, 2], [30.4, 15.5, 2], [67.9, 60.7, 3], [71.9, 60.2, 3], [116.0, 46.1, 1], [119.0, 45.6, 1]], "BEB_cross_section_Å²": {"10 eV": 0.0208, "12 eV": 0.259, "15 eV": 1.72, "20 eV": 5.17, "30 eV": 9.77, "50 eV": 13.5, "70 eV": 14.2, "100 eV": 13.8, "200 eV": 10.9, "500 eV": 6.36, "1000 eV": 3.85}, "its_peak": {"eV": 73, "Å²": 14.2}, "BEB_rate_coefficient_for_Maxwellian_electrons_m³_per_s": {"kT = 2 eV": {"value": 2.5e-16, "with_the_methods'_highest_and_lowest_ionisation_energies": [2.5e-16, 2.8e-16]}, "kT = 3 eV": {"value": 2.4e-15, "with_the_methods'_highest_and_lowest_ionisation_energies": [2.4e-15, 2.5e-15]}, "kT = 5 eV": {"value": 1.8e-14, "with_the_methods'_highest_and_lowest_ionisation_energies": [1.8e-14, 1.8e-14]}, "kT = 10 eV": {"value": 9.7e-14, "with_the_methods'_highest_and_lowest_ionisation_energies": [9.7e-14, 9.8e-14]}}, "on_G₀W₀'s_levels": {"G₀W₀_levels_[binding_eV,kinetic_eV,electrons,make-up]": [[9.4, 42.0, 1, "47% Br 4p, 46% Ir 5d"], [9.8, 48.4, 1, "75% Ir 5d"], [9.9, 40.0, 2, "48% Br 4p, 34% Ir 5d"], [10.3, 46.4, 1, "58% Cl 3p, 42% Ir 5d"], [10.5, 48.6, 1, "73% Ir 5d"], [10.9, 21.6, 1, "67% Br 4p, 32% Cl 3p"], [11.5, 24.4, 1, "52% Cl 3p, 44% Br 4p"], [12.1, 36.0, 1, "53% Ir 5d, 39% Br 4p"], [12.3, 22.1, 2, "88% Cl 3p"], [12.6, 25.4, 1, "64% Cl 3p, 23% Br 4p"], [12.7, 37.4, 1, "51% Ir 5d, 31% Cl 3p"], [12.9, 23.7, 2, "88% Cl 3p"], [13.0, 25.7, 2, "80% Cl 3p"], [13.6, 28.7, 1, "61% Br 4p, 26% Ir 5d"], [13.8, 29.6, 1, "55% Cl 3p, 34% Ir 5d"], [13.9, 32.0, 1, "51% Br 4p, 34% Ir 5d"], [14.1, 39.1, 1, "57% Ir 5d, 42% Cl 3p"], [14.9, 40.6, 1, "62% Ir 5d, 30% Cl 3p"], [15.3, 31.4, 1, "63% Cl 3p, 25% Ir 5d"], [15.8, 32.2, 1, "61% Cl 3p, 27% Ir 5d"], [24.5, 14.9, 2, "90% Br 4s"], [25.2, 16.3, 2, "98% Cl 3s"], [25.8, 15.7, 2, "82% Cl 3s"], [60.9, 60.9, 2, "100% Ir 5p", "DFT's"], [62.0, 60.8, 3, "99% Ir 5p", "DFT's"], [63.6, 60.5, 1, "99% Ir 5p", "DFT's"], [105.2, 46.8, 2, "99% Ir 5s", "DFT's"]], "BEB_cross_section_Å²": {"10 eV": 0.0655, "12 eV": 0.812, "15 eV": 3.18, "20 eV": 7.43, "30 eV": 12.7, "50 eV": 16.6, "70 eV": 17.2, "100 eV": 16.4, "200 eV": 12.8, "500 eV": 7.37, "1000 eV": 4.43}, "its_peak": {"eV": 68, "Å²": 17.2}, "BEB_rate_coefficient_for_Maxwellian_electrons_m³_per_s": {"kT = 2 eV": 5e-16, "kT = 3 eV": 4.1e-15, "kT = 5 eV": 2.6e-14, "kT = 10 eV": 1.3e-13}, "agreement": "Its first level, at 9.36 eV, is 2% below ωB97M-V's vertical ionisation energy without its spin–orbit shift. Its peak is 21% above that on Hartree–Fock's levels, and its rate at kT = 3 eV is 70% above theirs."}, "in_ωB97M-V": {"dipole_moment_D": 0.61, "mean_polarisability_Å³": 14.0}, "atoms_in_ωB97X-D3(BJ)_Å": "Ir 0.000 0.000 0.000; Cl 2.026 -0.381 0.716; Cl -1.836 1.159 -0.210; Br -0.457 -1.894 -1.243", "run_times": ["ωB97X-D3(BJ) relaxations of a neutral species, with its vibrations, and its single points in four functionals and with spin–orbit coupling, and its ions at that structure, its Hartree–Fock orbitals and its dipole in small fields, in PySCF (4 atoms): 1,280 s on 8 vCPUs (AMD EPYC).", "ωB97X-D3(BJ) single points of a neutral and its cation, with the neutral's Hartree–Fock orbitals and G0W0 levels, in PySCF (4 atoms): 129 s on 4 vCPUs (AMD EPYC)."]}